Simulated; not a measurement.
{"formula": "AgFeV2O7", "space_group": "P-1", "property": "surface energy and band edges", "of": {"face": "(0 0 1)", "termination": "O, with Ag at 0.20 Å beneath it as cut"}, "method": {"name": "r²SCAN+U (U = 2.5 eV on Fe and 1 eV on V) on a slab, with HSE06 for the band edges that are marked so", "program": "dft", "known_error": "Magnets with a gap are untested, and on ten faces of other crystals ionisation energies were on average 0.8 eV too low in r²SCAN and 0.4 eV off in HSE06, and up to 1.7 and 1.1 too low. No slab in those tests had a U."}, "notes": ["The slab was started in the crystal's magnetic order, and no other was tried at the face.", "The moments are sizes, for each element's outermost atoms, however deep those lie. Each is within a sphere whose radius is about 0.4 of its atom's shortest bond, so a change in that bond at the face changes the value by that alone.", "The cut parts a slightly buckled plane of atoms, and a face that ends in the whole plane can have very different values.", "The cut breaks 4.9 Ag–O (2.19 Å) and 4.9 V–O (1.80 Å) bonds per nm², besides 19.5 Ag–O (2.78 to 2.93 Å) contacts, for the two new faces together.", "With a U, the d or f electrons at a face may have several states, and no other was sought.", "The slab is bare and stoichiometric. A learned potential (PET-OMat) chose its cut and starting positions, from which r²SCAN+U relaxed it, with its middle held. A reconstruction may have been missed.", "The remaining notes are on the crystal's structure and ground state.", "In our tests on oxides, the gap in r²SCAN with a U missed measured ones by 0.5 eV on average, and was about as often too wide as too narrow.", "r²SCAN+U can choose the wrong magnetic order, or give one to a crystal that really has none."], "caution": "Some of these results are doubtful; see the notes after them.", "structure": {"cell": {"a": 5.617, "b": 7.456, "c": 7.65, "alpha": 64.89, "beta": 89.55, "gamma": 78.83}, "sites": [["Ag", "2i", 0.1682, 0.3363, 0.4601], ["Fe", "2i", 0.1756, 0.3182, 0.9756], ["V", "2i", 0.2975, 0.7817, 0.2467], ["V", "2i", 0.3053, 0.7767, 0.7127], ["O", "2i", 0.08, 0.6544, 0.2271], ["O", "2i", 0.1018, 0.635, 0.8605], ["O", "2i", 0.2087, 0.0156, 0.6609], ["O", "2i", 0.2238, 0.0241, 0.0899], ["O", "2i", 0.3215, 0.7516, 0.4894], ["O", "2i", 0.4114, 0.3013, 0.1749], ["O", "2i", 0.4287, 0.329, 0.794]], "relaxed_in": "r²SCAN+U (U = 2.5 eV on Fe and 1 eV on V)", "starting_structure": "a measured one from the Crystallography Open Database", "slab": {"atoms": 88, "thickness_A": 27.6, "surface_cell": {"a": 5.62, "b": 7.46, "gamma": 78.8}}}, "values": {"surface_energy_J_per_m2": 0.66, "ionisation_energy_eV": 6.97, "electron_affinity_eV": 5.28, "ionisation_energy_hse06_eV": 7.72, "electron_affinity_hse06_eV": 5.02, "gap_at_face_eV": 1.69, "tensile_surface_stress_averaged_over_directions_N_per_m": 0.2, "outer_atoms_move_out_from_slab_middle_A": {"O": -0.15}, "moment_within_spheres_of_topmost_atoms_μB": {"Fe": 3.92}, "their_moment_within_spheres_in_the_crystal_μB": {"Fe": 3.98}}, "ground_state": {"method": "r²SCAN+U", "program": "dft", "energy_above_hull_meV_per_atom": 0, "magnetic_order": "antiferromagnetic"}, "notes_on_the_results": {"notes": ["Relaxing forms new V–O bonds of 1.81 Å in place of severed ones.", "It moves O atoms by up to 2.4 Å, so the values are of a face that has rearranged, and may no longer end as it was cut."]}, "run_times": {"this_property": ["The learned potential PET-OMat, first guess at the structure, which DFT may not use (44 atoms): 18 s on 4 vCPUs (AMD EPYC).", "The learned potential PET-OMat, screening and relaxations of candidate slabs, 4 runs: from 3.9 min (at most 96 atoms, 1 face) to 25 min (at most 200 atoms, 11 faces) on 16 vCPUs (AMD EPYC), summing to 43 min.", "r²SCAN+U relaxation in a fixed cell, 6 runs (spin-polarised, cell with vacuum): from 56 s (44 atoms, 9 k-points, 7 steps) to 4.7 min (132 atoms, 6 k-points, 6 steps) on 16 vCPUs (AMD EPYC), summing to 18 min.", "r²SCAN+U single point, 12 runs (spin-polarised): from 19 s (44 atoms, 6 k-points, cell with vacuum) to 2.5 min (132 atoms, 8 k-points, cell with vacuum) on 16 vCPUs (AMD EPYC), summing to 13 min.", "r²SCAN+U single point with band energies, 4 runs (spin-polarised): from 20 s (44 atoms, 18 k-points, bands at 1 k-point) to 7.1 min (132 atoms, 8 k-points, bands at 22 k-points, cell with vacuum) on 16 vCPUs (AMD EPYC), summing to 17 min.", "HSE06 single point with band energies (44 atoms, 18 k-points, bands at 3 k-points, spin-polarised): 1.9 min on 32 vCPUs (AMD EPYC).", "HSE06 single point, 3 runs (spin-polarised, cell with vacuum): from 2.1 min (44 atoms, 6 k-points) to 5.2 min (88 atoms, 3 k-points) on 16 vCPUs (AMD EPYC), summing to 11 min.", "Together these used 28 vCPU-hours.", "These runs were for 3 cuts of its faces together."]}}